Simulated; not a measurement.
{"formula": "Ga2S3", "space_group": "Cc", "property": "the optical frequencies, with the atoms that move in each", "method": {"name": "lattice dynamics at Γ, starting from the crystal as relaxed in HSE06", "program": "our DFT code", "run_in": "HSE06", "as_run": ["Our DFT code calculated the vibrations at Γ by perturbation theory in HSE06, for the relaxed crystal. The force constants come from a coarser k-mesh than usual, and are corrected by the change that r²SCAN shows between the two."], "in_general": "The harmonic frequencies at the zone centre of the primitive cell are calculated in the ground state's own method and magnetic order, for a metal or an insulator. They leave out the longitudinal shift, anharmonicity and the rest of the zone, so they can't show that a crystal is stable. Against 15 or more crystals' measurements, r²SCAN's and HSE06's highest frequency was typically 2 or 3% off, more if soft. Our DFT code gives the force constants, or VASP the forces on displaced atoms, from which our own scripts take them. The scripts impose the crystal's symmetry and the acoustic sum rule, and find the modes."}, "notes": ["Our DFT code calculated the vibrations at Γ by perturbation theory in HSE06, for the relaxed crystal. The force constants come from a coarser k-mesh than usual, and are corrected by the change that r²SCAN shows between the two."], "values": {"lowest_optical_vibration_at_Γ_in_cm⁻¹": 73, "highest_vibration_at_Γ_without_the_longitudinal_shift_in_cm⁻¹": 410}, "structure": {"cell": {"a": 11.347, "b": 6.499, "c": 7.076, "beta": 121.17}, "sites": [["Ga", "4a", 0, 0.0651, 0], ["Ga", "4a", 0.1589, 0.4024, 0.4894], ["S", "4a", 0.0325, 0.4104, 0.1069], ["S", "4a", 0.2001, 0.0915, 0.6345], ["S", "4a", 0.3633, 0.417, 0.1173]], "relaxed_in": "HSE06", "starting_structure": "a measured one from the Crystallography Open Database"}, "notes_on_the_results": {"notes": ["Optical vibrations at Γ in cm⁻¹, each with the element that has the largest share of its kinetic energy: 73 (53% Ga), 82 (63% Ga), 86 (66% S), 99 (67% Ga), 112 (60% S), 115 (77% Ga), 141 (53% Ga), 145 (68% Ga), 145 (51% Ga), 158 (59% Ga), 170 (50% S), 222 (86% S), 264 (61% Ga), 275 (50% Ga), 282 (51% S), 307 (72% S), 322 (80% S), 328 (82% S), 329 (82% S), 332 (81% S), 348 (97% S), 352 (88% S), 353 (94% S), 385 (63% S), 386 (68% S), 409 (79% S), 410 (80% S). In a polar crystal these are the transverse frequencies.", "Each element's frequency in cm⁻¹, if one of its atoms moved in every primitive cell, all in step, with the other atoms held, as a root mean square over sites and directions: Ga 209 and S 283. The root mean square of all the frequencies at Γ, with the three acoustic ones as zero, is 256 cm⁻¹."]}, "run_times": {"this_calculation": ["Our DFT code, HSE06 DFPT Γ-point phonons with their ground state (10 atoms, 16 k-points): 1.9 min on 16 vCPUs (AMD EPYC).", "Our DFT code, r²SCAN DFPT Γ-point phonons with their ground state, 2 runs (10 atoms): 8 s (16 k-points) and 23 s (72 k-points) on 16 vCPUs (AMD EPYC).", "Together these used 39 vCPU-minutes."]}}